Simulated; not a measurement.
{"series": "Quadrupole couplings: single H atoms in oxygen vacancies in amorphous In–Ga–Zn oxide (In:Ga:Zn = 3:1:2)", "what_changes": "the site", "about": "These values are gathered from the members' own records, and the series may have further members that aren't given here. A pair of members is compared in the methods that have both. The methods disagree on it if two put it in opposite orders, each by more than any stated margin, and it's otherwise too close to tell if one is within that margin. Signs are counted likewise. A percentage is null where the mean size is within the margin. Agreement between methods doesn't show that they're right.", "quantities": [{"quantity": "the size of ²H's C_Q at an H on metal at charge +1, in MHz", "methods_and_checks": ["Plane-wave PAW DFT in VASP 6.6.1, with the potentials In_d, Ga_d_GW, Zn, O and H, at 450 eV, in a periodic amorphous cell of about 72 metal atoms, made self-consistent at the one k-point (¼, ¼, ¼). Each run begins with a rough one in PBEsol, which in a charged cell gives a BRMIX warning, as it starts from neutral atoms. Every run is a single point at a structure that r²SCAN relaxed in our DFT code, in a cell that a learned potential had quenched. A defect's structure is a minimum from a search about one site. It needn't be the lowest there, nor its charge the stable one. The cell has one defect for about 100 O, and a uniform background cancels any charge. Its O are matched to the perfect film's by the least movement, which also names any vacant site, and a distance from the defect is from the nearest of that site and its H. r²SCAN and LAK are meta-GGAs, and HSE06 is a screened hybrid. A quadrupole coupling, as NMR sees it, is C_Q = eQV_zz/h, where V_zz is the largest principal value in size of the electric field gradient at the nucleus, with the atoms at rest and no spin. η is that tensor's asymmetry, from 0 to 1, and near 1 the sign of C_Q means little. Q is 2.85783 for ²H, −25.58 for ¹⁷O, 772 for ¹¹⁵In, 107 for ⁷¹Ga and 122 for ⁶⁷Zn, in mb (Pyykkö, Mol. Phys. 116, 1328, 2018), the last good to 8%. The cores are frozen, so their polarisation is left out. The atoms described are any H, any hydroxyl's O, the nearest metal to any H on metal and, where electrons are trapped, the nearby metal or pair of metals whose spheres gain most s electrons in r²SCAN. Beside an H, those must also match the metals that hold the electrons in our DFT code. If that leaves no O or no metal, the most changed one is added, which is that within 4 Å whose 1s level the defect moves most, up or down. In, Ga and Zn count as bonded to O within 2.65, 2.35 and 2.5 Å, and to H within 2.45, 2.2 and 2.25, and H to O within 1.3. Against PySCF's r²SCAN with all electrons in 11 small molecules, the gradients at In, Ga and Zn were on average 10 to 12% too small with the usual potentials, and 2 to 4% with semicore ones, which free the next s and p shells. With either they were about 4% too small at O, and 3% too large at H. In four cells of amorphous InGaZnO₄, semicore potentials raised In's by 10%, Ga's by 9% and Zn's by 4%. No value here is corrected for that. In five defects' cells with the usual potentials, a cutoff of 600 eV or four k-points moved an element's in r²SCAN by under 1% on average. No larger cell was tried, and no second code has repeated a film. Against seven measured couplings of Zn, Ga and O in crystalline oxides and hydroxides, r²SCAN's median miss was 20%, which misses our bar of 15%, LAK's 20% and HSE06's 18%. r²SCAN's were 20 to 26% too small at three Ga, 43% at the one Zn, and up to 17% too large at three O. With semicore potentials, which we tried afterwards, its median miss was 18%. We found none at In or H, or in a film."], "members": [{"r²SCAN": 0.061, "HSE06": 0.064}, {"r²SCAN": 0.046, "LAK": 0.047, "HSE06": 0.048}, {"r²SCAN": 0.057, "LAK": 0.059, "HSE06": 0.059}, {"note": "Its form leaves a lasting rearrangement of the film.", "r²SCAN": 0.058, "LAK": 0.059, "HSE06": 0.06}, {"r²SCAN": 0.06, "HSE06": 0.061}, {"r²SCAN": 0.039, "LAK": 0.04, "HSE06": 0.041}, {"r²SCAN": 0.057, "LAK": 0.059, "HSE06": 0.059}, {"r²SCAN": 0.073, "LAK": 0.076, "HSE06": 0.074}, {"r²SCAN": 0.043, "LAK": 0.045, "HSE06": 0.045}, {"r²SCAN": 0.04, "LAK": 0.042, "HSE06": 0.042}, {"note": "Its form leaves a lasting rearrangement of the film.", "r²SCAN": 0.069, "LAK": 0.072, "HSE06": 0.07}, {"r²SCAN": 0.058, "LAK": 0.06, "HSE06": 0.059}, {"r²SCAN": 0.036, "LAK": 0.038, "HSE06": 0.037}, {"note": "Its form lies over another that a wider search found at its site."}, {"note": "Its form leaves a lasting rearrangement of the film. Its form relaxes to another structure in HSE06.", "r²SCAN": 0.05, "HSE06": 0.05}, {"r²SCAN": 0.03, "LAK": 0.031, "HSE06": 0.032}, {"r²SCAN": 0.05}, {"r²SCAN": 0.032, "LAK": 0.033, "HSE06": 0.033}, {"r²SCAN": 0.034, "LAK": 0.035, "HSE06": 0.035}, {"r²SCAN": 0.038, "LAK": 0.04, "HSE06": 0.04}, {"r²SCAN": 0.051}]}, {"quantity": "the size of ¹⁷O's C_Q at the most changed O within 4 Å at charge +1, in MHz", "methods_and_checks": ["Plane-wave PAW DFT in VASP 6.6.1, with the potentials In_d, Ga_d_GW, Zn, O and H, at 450 eV, in a periodic amorphous cell of about 72 metal atoms, made self-consistent at the one k-point (¼, ¼, ¼). Each run begins with a rough one in PBEsol, which in a charged cell gives a BRMIX warning, as it starts from neutral atoms. Every run is a single point at a structure that r²SCAN relaxed in our DFT code, in a cell that a learned potential had quenched. A defect's structure is a minimum from a search about one site. It needn't be the lowest there, nor its charge the stable one. The cell has one defect for about 100 O, and a uniform background cancels any charge. Its O are matched to the perfect film's by the least movement, which also names any vacant site, and a distance from the defect is from the nearest of that site and its H. r²SCAN and LAK are meta-GGAs, and HSE06 is a screened hybrid. A quadrupole coupling, as NMR sees it, is C_Q = eQV_zz/h, where V_zz is the largest principal value in size of the electric field gradient at the nucleus, with the atoms at rest and no spin. η is that tensor's asymmetry, from 0 to 1, and near 1 the sign of C_Q means little. Q is 2.85783 for ²H, −25.58 for ¹⁷O, 772 for ¹¹⁵In, 107 for ⁷¹Ga and 122 for ⁶⁷Zn, in mb (Pyykkö, Mol. Phys. 116, 1328, 2018), the last good to 8%. The cores are frozen, so their polarisation is left out. The atoms described are any H, any hydroxyl's O, the nearest metal to any H on metal and, where electrons are trapped, the nearby metal or pair of metals whose spheres gain most s electrons in r²SCAN. Beside an H, those must also match the metals that hold the electrons in our DFT code. If that leaves no O or no metal, the most changed one is added, which is that within 4 Å whose 1s level the defect moves most, up or down. In, Ga and Zn count as bonded to O within 2.65, 2.35 and 2.5 Å, and to H within 2.45, 2.2 and 2.25, and H to O within 1.3. Against PySCF's r²SCAN with all electrons in 11 small molecules, the gradients at In, Ga and Zn were on average 10 to 12% too small with the usual potentials, and 2 to 4% with semicore ones, which free the next s and p shells. With either they were about 4% too small at O, and 3% too large at H. In four cells of amorphous InGaZnO₄, semicore potentials raised In's by 10%, Ga's by 9% and Zn's by 4%. No value here is corrected for that. In five defects' cells with the usual potentials, a cutoff of 600 eV or four k-points moved an element's in r²SCAN by under 1% on average. No larger cell was tried, and no second code has repeated a film. Against seven measured couplings of Zn, Ga and O in crystalline oxides and hydroxides, r²SCAN's median miss was 20%, which misses our bar of 15%, LAK's 20% and HSE06's 18%. r²SCAN's were 20 to 26% too small at three Ga, 43% at the one Zn, and up to 17% too large at three O. With semicore potentials, which we tried afterwards, its median miss was 18%. We found none at In or H, or in a film."], "members": [{"member": "cell 1, site 120, O 138 (In2Zn2)", "r²SCAN": 3.95, "LAK": 3.66, "HSE06": 4.19}, {"member": "cell 1, site 154, O 96 (In2Ga)", "r²SCAN": 4.12, "LAK": 3.81}, {"member": "cell 1, site 99, O 110 (In2Zn)", "r²SCAN": 4.17, "LAK": 3.79, "HSE06": 4.47}, {"member": "cell 2, site 143, O 117 (In2GaZn)", "note": "Its form leaves a lasting rearrangement of the film.", "r²SCAN": 3.07, "LAK": 2.93, "HSE06": 3.17}, {"member": "cell 2, site 145, O 146 (In2Zn)", "r²SCAN": 5.06, "LAK": 4.7, "HSE06": 5.32}, {"member": "cell 2, site 148, O 160 (In3Zn)", "r²SCAN": 1.23, "LAK": 1.16, "HSE06": 1.24}, {"member": "cell 3, site 132, O 81 (In2Zn)", "r²SCAN": 4.79, "LAK": 4.33, "HSE06": 5.04}, {"member": "cell 3, site 135, O 124 (In3)", "r²SCAN": 5.1, "LAK": 4.61, "HSE06": 5.42}, {"member": "cell 3, site 82, O 83 (In3Ga)", "r²SCAN": 2.49, "LAK": 2.4, "HSE06": 2.58}, {"member": "cell 4, site 103, O 146 (InGaZn)", "r²SCAN": 5.61, "LAK": 5.2, "HSE06": 5.86}, {"member": "cell 4, site 139, O 158 (Ga2Zn2)", "note": "Its form leaves a lasting rearrangement of the film.", "r²SCAN": 4.45, "LAK": 4.22, "HSE06": 4.61}, {"r²SCAN": 5.28, "LAK": 5.03, "HSE06": 5.41}, {"member": "cell 5, site 79, O 159 (In2Zn2)", "r²SCAN": 2.75, "LAK": 2.62, "HSE06": 2.92}, {"note": "Its form lies over another that a wider search found at its site."}, {"member": "cell 5, site 86, O 105 (In2Ga)", "note": "Its form leaves a lasting rearrangement of the film. Its form relaxes to another structure in HSE06.", "r²SCAN": 4.27, "LAK": 3.8, "HSE06": 4.59}, {"member": "cell 6, site 148, O 83 (InGaZn2)", "LAK": 3.9, "HSE06": 4.46}, {"member": "cell 6, site 90, O 117 (InGaZn2)", "r²SCAN": 3.51, "LAK": 3.33, "HSE06": 3.63}, {"member": "cell 6, site 94, O 75 (In3Ga)", "r²SCAN": 2.32, "LAK": 2.19, "HSE06": 2.41}, {"member": "cell 7, site 103, O 87 (In3Zn)", "r²SCAN": 3.21, "LAK": 3.08, "HSE06": 3.32}, {"r²SCAN": 3.8, "LAK": 3.56, "HSE06": 4.0}, {"member": "cell 7, site 147, O 115 (In4)", "r²SCAN": 4.99, "LAK": 4.61, "HSE06": 5.27}]}, {"quantity": "the size of ⁶⁷Zn's C_Q at the nearest metal to an H on metal at charge +1, in MHz", "methods_and_checks": ["Plane-wave PAW DFT in VASP 6.6.1, with the potentials In_d, Ga_d_GW, Zn, O and H, at 450 eV, in a periodic amorphous cell of about 72 metal atoms, made self-consistent at the one k-point (¼, ¼, ¼). Each run begins with a rough one in PBEsol, which in a charged cell gives a BRMIX warning, as it starts from neutral atoms. Every run is a single point at a structure that r²SCAN relaxed in our DFT code, in a cell that a learned potential had quenched. A defect's structure is a minimum from a search about one site. It needn't be the lowest there, nor its charge the stable one. The cell has one defect for about 100 O, and a uniform background cancels any charge. Its O are matched to the perfect film's by the least movement, which also names any vacant site, and a distance from the defect is from the nearest of that site and its H. r²SCAN and LAK are meta-GGAs, and HSE06 is a screened hybrid. A quadrupole coupling, as NMR sees it, is C_Q = eQV_zz/h, where V_zz is the largest principal value in size of the electric field gradient at the nucleus, with the atoms at rest and no spin. η is that tensor's asymmetry, from 0 to 1, and near 1 the sign of C_Q means little. Q is 2.85783 for ²H, −25.58 for ¹⁷O, 772 for ¹¹⁵In, 107 for ⁷¹Ga and 122 for ⁶⁷Zn, in mb (Pyykkö, Mol. Phys. 116, 1328, 2018), the last good to 8%. The cores are frozen, so their polarisation is left out. The atoms described are any H, any hydroxyl's O, the nearest metal to any H on metal and, where electrons are trapped, the nearby metal or pair of metals whose spheres gain most s electrons in r²SCAN. Beside an H, those must also match the metals that hold the electrons in our DFT code. If that leaves no O or no metal, the most changed one is added, which is that within 4 Å whose 1s level the defect moves most, up or down. In, Ga and Zn count as bonded to O within 2.65, 2.35 and 2.5 Å, and to H within 2.45, 2.2 and 2.25, and H to O within 1.3. Against PySCF's r²SCAN with all electrons in 11 small molecules, the gradients at In, Ga and Zn were on average 10 to 12% too small with the usual potentials, and 2 to 4% with semicore ones, which free the next s and p shells. With either they were about 4% too small at O, and 3% too large at H. In four cells of amorphous InGaZnO₄, semicore potentials raised In's by 10%, Ga's by 9% and Zn's by 4%. No value here is corrected for that. In five defects' cells with the usual potentials, a cutoff of 600 eV or four k-points moved an element's in r²SCAN by under 1% on average. No larger cell was tried, and no second code has repeated a film. Against seven measured couplings of Zn, Ga and O in crystalline oxides and hydroxides, r²SCAN's median miss was 20%, which misses our bar of 15%, LAK's 20% and HSE06's 18%. r²SCAN's were 20 to 26% too small at three Ga, 43% at the one Zn, and up to 17% too large at three O. With semicore potentials, which we tried afterwards, its median miss was 18%. We found none at In or H, or in a film."], "members": [{"member": "cell 1, site 120, Zn 51 (5 O and 1 H)", "r²SCAN": 9.7, "LAK": 10.1, "HSE06": 10.2}, {"member": "cell 1, site 154, Zn 68 (3 O and 1 H)", "r²SCAN": 19.6, "LAK": 20.1, "HSE06": 20.2}, {"member": "cell 1, site 99, Zn 61 (3 O and 1 H)", "r²SCAN": 7.1, "LAK": 7.5, "HSE06": 7.4}, {"member": "cell 2, site 143, Zn 71 (3 O and 1 H)", "note": "Its form leaves a lasting rearrangement of the film.", "r²SCAN": 15.5, "LAK": 15.5, "HSE06": 15.6}, {"member": "cell 2, site 148, Zn 61 (4 O and 1 H)", "r²SCAN": 19.1, "LAK": 19.4, "HSE06": 19.5}, {"member": "cell 3, site 132, Zn 62 (3 O and 1 H)", "r²SCAN": 18.4, "LAK": 18.9, "HSE06": 18.8}, {"member": "cell 4, site 103, Zn 70 (3 O and 1 H)", "r²SCAN": 34.3, "LAK": 34.9, "HSE06": 35.0}, {"member": "cell 6, site 148, Zn 58 (3 O and 1 H)", "r²SCAN": 24.0, "LAK": 24.1, "HSE06": 24.2}, {"member": "cell 6, site 94, Zn 69 (3 O and 1 H)", "r²SCAN": 18.3, "LAK": 18.5, "HSE06": 18.7}], "agreement": {"margin": 0.2, "all methods": {"on_each_member's_sign": {"agree": 9, "disagree": 0}, "on_each_pair's_order": {"agree": 35, "disagree": 0, "too_close_to_tell": 1}}, "LAK against r²SCAN": {"on_each_member's_sign": {"agree": 9, "disagree": 0}, "on_each_pair's_order": {"agree": 35, "disagree": 0, "too_close_to_tell": 1}, "mean_difference": 0.333, "mean_absolute_difference_as_percent_of_the_mean_size": 1.8, "mean_absolute_difference_in_changes_between_members_as_percent_of_their_mean_size": 2.7}, "HSE06 against r²SCAN": {"on_each_member's_sign": {"agree": 9, "disagree": 0}, "on_each_pair's_order": {"agree": 35, "disagree": 0, "too_close_to_tell": 1}, "mean_difference": 0.4, "mean_absolute_difference_as_percent_of_the_mean_size": 2.2, "mean_absolute_difference_in_changes_between_members_as_percent_of_their_mean_size": 2.5}}}, {"quantity": "the size of ⁷¹Ga's C_Q at the nearest metal to an H on metal at charge −1 (with two electrons trapped on metals), in MHz", "methods_and_checks": ["Plane-wave PAW DFT in VASP 6.6.1, with the potentials In_d, Ga_d_GW, Zn, O and H, at 450 eV, in a periodic amorphous cell of about 72 metal atoms, made self-consistent at the one k-point (¼, ¼, ¼). Each run begins with a rough one in PBEsol, which in a charged cell gives a BRMIX warning, as it starts from neutral atoms. Every run is a single point at a structure that r²SCAN relaxed in our DFT code, in a cell that a learned potential had quenched. A defect's structure is a minimum from a search about one site. It needn't be the lowest there, nor its charge the stable one. The cell has one defect for about 100 O, and a uniform background cancels any charge. Its O are matched to the perfect film's by the least movement, which also names any vacant site, and a distance from the defect is from the nearest of that site and its H. r²SCAN and LAK are meta-GGAs, and HSE06 is a screened hybrid. A quadrupole coupling, as NMR sees it, is C_Q = eQV_zz/h, where V_zz is the largest principal value in size of the electric field gradient at the nucleus, with the atoms at rest and no spin. η is that tensor's asymmetry, from 0 to 1, and near 1 the sign of C_Q means little. Q is 2.85783 for ²H, −25.58 for ¹⁷O, 772 for ¹¹⁵In, 107 for ⁷¹Ga and 122 for ⁶⁷Zn, in mb (Pyykkö, Mol. Phys. 116, 1328, 2018), the last good to 8%. The cores are frozen, so their polarisation is left out. The atoms described are any H, any hydroxyl's O, the nearest metal to any H on metal and, where electrons are trapped, the nearby metal or pair of metals whose spheres gain most s electrons in r²SCAN. Beside an H, those must also match the metals that hold the electrons in our DFT code. If that leaves no O or no metal, the most changed one is added, which is that within 4 Å whose 1s level the defect moves most, up or down. In, Ga and Zn count as bonded to O within 2.65, 2.35 and 2.5 Å, and to H within 2.45, 2.2 and 2.25, and H to O within 1.3. Against PySCF's r²SCAN with all electrons in 11 small molecules, the gradients at In, Ga and Zn were on average 10 to 12% too small with the usual potentials, and 2 to 4% with semicore ones, which free the next s and p shells. With either they were about 4% too small at O, and 3% too large at H. In four cells of amorphous InGaZnO₄, semicore potentials raised In's by 10%, Ga's by 9% and Zn's by 4%. No value here is corrected for that. In five defects' cells with the usual potentials, a cutoff of 600 eV or four k-points moved an element's in r²SCAN by under 1% on average. No larger cell was tried, and no second code has repeated a film. Against seven measured couplings of Zn, Ga and O in crystalline oxides and hydroxides, r²SCAN's median miss was 20%, which misses our bar of 15%, LAK's 20% and HSE06's 18%. r²SCAN's were 20 to 26% too small at three Ga, 43% at the one Zn, and up to 17% too large at three O. With semicore potentials, which we tried afterwards, its median miss was 18%. We found none at In or H, or in a film."], "members": [{"member": "cell 1, site 154, Ga 41 (3 O and 1 H)", "note": "Its form is shallow in r²SCAN, and may ionise in a larger cell. Its form lies over another that a wider search found at its site. Its form is of a sort that in HSE06 is almost never as stable as charge +1, except in Ga-rich films with no In.", "r²SCAN": 21.0, "LAK": 21.0, "HSE06": 22.0}, {"member": "cell 3, site 135, Ga 45 (3 O and 1 H)", "note": "Its form is shallow in r²SCAN, and may ionise in a larger cell. Its form is of a sort that in HSE06 is almost never as stable as charge +1, except in Ga-rich films with no In.", "r²SCAN": 22.9, "LAK": 22.7, "HSE06": 23.6}, {"member": "cell 3, site 82, Ga 40 (4 O and 1 H)", "note": "Its form lies over another that a wider search found at its site. Its form is of a sort that in HSE06 is almost never as stable as charge +1, except in Ga-rich films with no In.", "r²SCAN": 27.1, "LAK": 27.2, "HSE06": 27.8}, {"member": "cell 7, site 147, Ga 39 (3 O and 1 H)", "note": "Its form is shallow in r²SCAN, and may ionise in a larger cell. Its form is of a sort that in HSE06 is almost never as stable as charge +1, except in Ga-rich films with no In.", "r²SCAN": 26.5, "LAK": 26.5, "HSE06": 27.2}], "agreement": {"margin": 0.2, "all methods": {"on_each_member's_sign": {"agree": 4, "disagree": 0}, "on_each_pair's_order": {"agree": 6, "disagree": 0}}, "LAK against r²SCAN": {"on_each_member's_sign": {"agree": 4, "disagree": 0}, "on_each_pair's_order": {"agree": 6, "disagree": 0}, "mean_difference": -0.025, "mean_absolute_difference_as_percent_of_the_mean_size": 0.3, "mean_absolute_difference_in_changes_between_members_as_percent_of_their_mean_size": 4.1}, "HSE06 against r²SCAN": {"on_each_member's_sign": {"agree": 4, "disagree": 0}, "on_each_pair's_order": {"agree": 6, "disagree": 0}, "mean_difference": 0.775, "mean_absolute_difference_as_percent_of_the_mean_size": 3.2, "mean_absolute_difference_in_changes_between_members_as_percent_of_their_mean_size": 4.1}}}, {"quantity": "the size of ²H's C_Q at an H on metal at charge −1 (with two electrons trapped on metals), in MHz", "methods_and_checks": ["Plane-wave PAW DFT in VASP 6.6.1, with the potentials In_d, Ga_d_GW, Zn, O and H, at 450 eV, in a periodic amorphous cell of about 72 metal atoms, made self-consistent at the one k-point (¼, ¼, ¼). Each run begins with a rough one in PBEsol, which in a charged cell gives a BRMIX warning, as it starts from neutral atoms. Every run is a single point at a structure that r²SCAN relaxed in our DFT code, in a cell that a learned potential had quenched. A defect's structure is a minimum from a search about one site. It needn't be the lowest there, nor its charge the stable one. The cell has one defect for about 100 O, and a uniform background cancels any charge. Its O are matched to the perfect film's by the least movement, which also names any vacant site, and a distance from the defect is from the nearest of that site and its H. r²SCAN and LAK are meta-GGAs, and HSE06 is a screened hybrid. A quadrupole coupling, as NMR sees it, is C_Q = eQV_zz/h, where V_zz is the largest principal value in size of the electric field gradient at the nucleus, with the atoms at rest and no spin. η is that tensor's asymmetry, from 0 to 1, and near 1 the sign of C_Q means little. Q is 2.85783 for ²H, −25.58 for ¹⁷O, 772 for ¹¹⁵In, 107 for ⁷¹Ga and 122 for ⁶⁷Zn, in mb (Pyykkö, Mol. Phys. 116, 1328, 2018), the last good to 8%. The cores are frozen, so their polarisation is left out. The atoms described are any H, any hydroxyl's O, the nearest metal to any H on metal and, where electrons are trapped, the nearby metal or pair of metals whose spheres gain most s electrons in r²SCAN. Beside an H, those must also match the metals that hold the electrons in our DFT code. If that leaves no O or no metal, the most changed one is added, which is that within 4 Å whose 1s level the defect moves most, up or down. In, Ga and Zn count as bonded to O within 2.65, 2.35 and 2.5 Å, and to H within 2.45, 2.2 and 2.25, and H to O within 1.3. Against PySCF's r²SCAN with all electrons in 11 small molecules, the gradients at In, Ga and Zn were on average 10 to 12% too small with the usual potentials, and 2 to 4% with semicore ones, which free the next s and p shells. With either they were about 4% too small at O, and 3% too large at H. In four cells of amorphous InGaZnO₄, semicore potentials raised In's by 10%, Ga's by 9% and Zn's by 4%. No value here is corrected for that. In five defects' cells with the usual potentials, a cutoff of 600 eV or four k-points moved an element's in r²SCAN by under 1% on average. No larger cell was tried, and no second code has repeated a film. Against seven measured couplings of Zn, Ga and O in crystalline oxides and hydroxides, r²SCAN's median miss was 20%, which misses our bar of 15%, LAK's 20% and HSE06's 18%. r²SCAN's were 20 to 26% too small at three Ga, 43% at the one Zn, and up to 17% too large at three O. With semicore potentials, which we tried afterwards, its median miss was 18%. We found none at In or H, or in a film."], "members": [{"note": "Its form is shallow in r²SCAN, and may ionise in a larger cell. Its form lies over another that a wider search found at its site. Its form is of a sort that in HSE06 is almost never as stable as charge +1, except in Ga-rich films with no In.", "r²SCAN": 0.044, "LAK": 0.045, "HSE06": 0.046}, {"note": "Its form is shallow in r²SCAN, and may ionise in a larger cell. Its form lies over another that a wider search found at its site. Its form is of a sort that in HSE06 is almost never as stable as charge +1, except in Ga-rich films with no In.", "r²SCAN": 0.067, "LAK": 0.069, "HSE06": 0.069}, {"note": "Its form is shallow in r²SCAN, and may ionise in a larger cell. Its form lies over another that a wider search found at its site. Its form is of a sort that in HSE06 is almost never as stable as charge +1, except in Ga-rich films with no In.", "r²SCAN": 0.055, "LAK": 0.057, "HSE06": 0.057}, {"note": "Its form is of a sort that in HSE06 is almost never as stable as charge +1, except in Ga-rich films with no In.", "r²SCAN": 0.057, "LAK": 0.059, "HSE06": 0.057}, {"note": "Its form lies over another that a wider search found at its site. Its form is of a sort that in HSE06 is almost never as stable as charge +1, except in Ga-rich films with no In.", "r²SCAN": 0.083, "LAK": 0.086, "HSE06": 0.086}, {"note": "Its form lies over another that a wider search found at its site. Its form is of a sort that in HSE06 is almost never as stable as charge +1, except in Ga-rich films with no In.", "r²SCAN": 0.076, "LAK": 0.077, "HSE06": 0.079}, {"note": "Its form is shallow in r²SCAN, and may ionise in a larger cell. Its form is of a sort that in HSE06 is almost never as stable as charge +1, except in Ga-rich films with no In.", "r²SCAN": 0.087, "LAK": 0.091, "HSE06": 0.088}, {"note": "Its form lies over another that a wider search found at its site. Its form is of a sort that in HSE06 is almost never as stable as charge +1, except in Ga-rich films with no In.", "r²SCAN": 0.056, "LAK": 0.058, "HSE06": 0.057}, {"note": "Its form is shallow in r²SCAN, and may ionise in a larger cell. Its form lies over another that a wider search found at its site. Its form is of a sort that in HSE06 is almost never as stable as charge +1, except in Ga-rich films with no In.", "r²SCAN": 0.037, "LAK": 0.038, "HSE06": 0.038}, {"note": "Its form is shallow in r²SCAN, and may ionise in a larger cell. Its form is of a sort that in HSE06 is almost never as stable as charge +1, except in Ga-rich films with no In.", "r²SCAN": 0.04, "LAK": 0.042, "HSE06": 0.041}, {"note": "Its form is shallow in r²SCAN, and may ionise in a larger cell. Its form lies over another that a wider search found at its site. Its form is of a sort that in HSE06 is almost never as stable as charge +1, except in Ga-rich films with no In.", "r²SCAN": 0.05, "LAK": 0.051}, {"note": "Its form lies over another that a wider search found at its site. Its form is of a sort that in HSE06 is almost never as stable as charge +1, except in Ga-rich films with no In.", "r²SCAN": 0.048, "LAK": 0.049, "HSE06": 0.049}, {"note": "Its form is shallow in r²SCAN, and may ionise in a larger cell. Its form lies over another that a wider search found at its site. Its form is of a sort that in HSE06 is almost never as stable as charge +1, except in Ga-rich films with no In.", "r²SCAN": 0.042, "LAK": 0.043, "HSE06": 0.045}, {"note": "Its form is shallow in r²SCAN, and may ionise in a larger cell. Its form leaves a lasting rearrangement of the film. Its form lies over another that a wider search found at its site. Its form is of a sort that in HSE06 is almost never as stable as charge +1, except in Ga-rich films with no In.", "LAK": 0.055}, {"note": "Its form is shallow in r²SCAN, and may ionise in a larger cell. Its form lies over another that a wider search found at its site. Its form is of a sort that in HSE06 is almost never as stable as charge +1, except in Ga-rich films with no In. Its form relaxes to another structure in HSE06.", "r²SCAN": 0.043, "LAK": 0.045, "HSE06": 0.044}, {"note": "Its form is of a sort that in HSE06 is almost never as stable as charge +1, except in Ga-rich films with no In.", "r²SCAN": 0.064}, {"note": "Its form is shallow in r²SCAN, and may ionise in a larger cell. Its form lies over another that a wider search found at its site. Its form is of a sort that in HSE06 is almost never as stable as charge +1, except in Ga-rich films with no In.", "r²SCAN": 0.049, "LAK": 0.05, "HSE06": 0.05}, {"note": "Its form is shallow in r²SCAN, and may ionise in a larger cell. Its form is of a sort that in HSE06 is almost never as stable as charge +1, except in Ga-rich films with no In.", "r²SCAN": 0.039, "LAK": 0.04, "HSE06": 0.041}, {"note": "Its form is shallow in r²SCAN, and may ionise in a larger cell. Its form leaves a lasting rearrangement of the film. Its form is of a sort that in HSE06 is almost never as stable as charge +1, except in Ga-rich films with no In."}, {"note": "Its form is shallow in r²SCAN, and may ionise in a larger cell. Its form lies over another that a wider search found at its site. Its form is of a sort that in HSE06 is almost never as stable as charge +1, except in Ga-rich films with no In.", "r²SCAN": 0.05, "HSE06": 0.051}, {"note": "Its form is shallow in r²SCAN, and may ionise in a larger cell. Its form lies over another that a wider search found at its site. Its form is of a sort that in HSE06 is almost never as stable as charge +1, except in Ga-rich films with no In. Its form relaxes to another structure in HSE06.", "r²SCAN": 0.083, "LAK": 0.086, "HSE06": 0.085}, {"note": "Its form is shallow in r²SCAN, and may ionise in a larger cell. Its form is of a sort that in HSE06 is almost never as stable as charge +1, except in Ga-rich films with no In.", "r²SCAN": 0.068, "LAK": 0.071, "HSE06": 0.069}]}, {"quantity": "the size of ¹¹⁵In's C_Q at a metal with a share of the trapped electrons at charge −1 (with two electrons trapped on metals), in MHz", "methods_and_checks": ["Plane-wave PAW DFT in VASP 6.6.1, with the potentials In_d, Ga_d_GW, Zn, O and H, at 450 eV, in a periodic amorphous cell of about 72 metal atoms, made self-consistent at the one k-point (¼, ¼, ¼). Each run begins with a rough one in PBEsol, which in a charged cell gives a BRMIX warning, as it starts from neutral atoms. Every run is a single point at a structure that r²SCAN relaxed in our DFT code, in a cell that a learned potential had quenched. A defect's structure is a minimum from a search about one site. It needn't be the lowest there, nor its charge the stable one. The cell has one defect for about 100 O, and a uniform background cancels any charge. Its O are matched to the perfect film's by the least movement, which also names any vacant site, and a distance from the defect is from the nearest of that site and its H. r²SCAN and LAK are meta-GGAs, and HSE06 is a screened hybrid. A quadrupole coupling, as NMR sees it, is C_Q = eQV_zz/h, where V_zz is the largest principal value in size of the electric field gradient at the nucleus, with the atoms at rest and no spin. η is that tensor's asymmetry, from 0 to 1, and near 1 the sign of C_Q means little. Q is 2.85783 for ²H, −25.58 for ¹⁷O, 772 for ¹¹⁵In, 107 for ⁷¹Ga and 122 for ⁶⁷Zn, in mb (Pyykkö, Mol. Phys. 116, 1328, 2018), the last good to 8%. The cores are frozen, so their polarisation is left out. The atoms described are any H, any hydroxyl's O, the nearest metal to any H on metal and, where electrons are trapped, the nearby metal or pair of metals whose spheres gain most s electrons in r²SCAN. Beside an H, those must also match the metals that hold the electrons in our DFT code. If that leaves no O or no metal, the most changed one is added, which is that within 4 Å whose 1s level the defect moves most, up or down. In, Ga and Zn count as bonded to O within 2.65, 2.35 and 2.5 Å, and to H within 2.45, 2.2 and 2.25, and H to O within 1.3. Against PySCF's r²SCAN with all electrons in 11 small molecules, the gradients at In, Ga and Zn were on average 10 to 12% too small with the usual potentials, and 2 to 4% with semicore ones, which free the next s and p shells. With either they were about 4% too small at O, and 3% too large at H. In four cells of amorphous InGaZnO₄, semicore potentials raised In's by 10%, Ga's by 9% and Zn's by 4%. No value here is corrected for that. In five defects' cells with the usual potentials, a cutoff of 600 eV or four k-points moved an element's in r²SCAN by under 1% on average. No larger cell was tried, and no second code has repeated a film. Against seven measured couplings of Zn, Ga and O in crystalline oxides and hydroxides, r²SCAN's median miss was 20%, which misses our bar of 15%, LAK's 20% and HSE06's 18%. r²SCAN's were 20 to 26% too small at three Ga, 43% at the one Zn, and up to 17% too large at three O. With semicore potentials, which we tried afterwards, its median miss was 18%. We found none at In or H, or in a film."], "members": [{"member": "cell 1, site 154, In 17 (3 O)", "note": "Its form is shallow in r²SCAN, and may ionise in a larger cell. Its form lies over another that a wider search found at its site. Its form is of a sort that in HSE06 is almost never as stable as charge +1, except in Ga-rich films with no In.", "r²SCAN": 351.0, "LAK": 354.0, "HSE06": 371.0}, {"member": "cell 2, site 143, In 26 (5 O)", "note": "Its form is shallow in r²SCAN, and may ionise in a larger cell. Its form lies over another that a wider search found at its site. Its form is of a sort that in HSE06 is almost never as stable as charge +1, except in Ga-rich films with no In.", "r²SCAN": 173.0, "LAK": 178.0, "HSE06": 185.0}, {"member": "cell 2, site 143, In 4 (3 O)", "note": "Its form is shallow in r²SCAN, and may ionise in a larger cell. Its form lies over another that a wider search found at its site. Its form is of a sort that in HSE06 is almost never as stable as charge +1, except in Ga-rich films with no In.", "r²SCAN": 296.0, "LAK": 315.0, "HSE06": 324.0}, {"member": "cell 2, site 145, In 11 (3 O)", "note": "Its form is of a sort that in HSE06 is almost never as stable as charge +1, except in Ga-rich films with no In.", "r²SCAN": 406.0, "LAK": 419.0, "HSE06": 432.0}, {"member": "cell 2, site 148, In 11 (4 O)", "note": "Its form lies over another that a wider search found at its site. Its form is of a sort that in HSE06 is almost never as stable as charge +1, except in Ga-rich films with no In.", "r²SCAN": 296.0, "LAK": 311.0, "HSE06": 314.0}, {"member": "cell 3, site 132, In 28 (3 O)", "note": "Its form lies over another that a wider search found at its site. Its form is of a sort that in HSE06 is almost never as stable as charge +1, except in Ga-rich films with no In.", "r²SCAN": 379.0, "LAK": 379.0, "HSE06": 398.0}, {"member": "cell 3, site 132, In 33 (4 O)", "note": "Its form lies over another that a wider search found at its site. Its form is of a sort that in HSE06 is almost never as stable as charge +1, except in Ga-rich films with no In.", "r²SCAN": 373.0, "LAK": 375.0, "HSE06": 393.0}, {"member": "cell 3, site 135, In 14 (3 O)", "note": "Its form is shallow in r²SCAN, and may ionise in a larger cell. Its form is of a sort that in HSE06 is almost never as stable as charge +1, except in Ga-rich films with no In.", "r²SCAN": 197.0, "LAK": 221.0, "HSE06": 227.0}, {"member": "cell 3, site 82, In 19 (5 O)", "note": "Its form lies over another that a wider search found at its site. Its form is of a sort that in HSE06 is almost never as stable as charge +1, except in Ga-rich films with no In.", "r²SCAN": 149.0}, {"member": "cell 3, site 82, In 26 (5 O)", "note": "Its form lies over another that a wider search found at its site. Its form is of a sort that in HSE06 is almost never as stable as charge +1, except in Ga-rich films with no In.", "r²SCAN": 202.0, "LAK": 221.0, "HSE06": 218.0}, {"member": "cell 4, site 103, In 5 (4 O)", "note": "Its form is shallow in r²SCAN, and may ionise in a larger cell. Its form lies over another that a wider search found at its site. Its form is of a sort that in HSE06 is almost never as stable as charge +1, except in Ga-rich films with no In.", "r²SCAN": 78.0, "LAK": 87.0, "HSE06": 88.0}, {"member": "cell 4, site 139, In 32 (4 O and 1 H)", "note": "Its form is shallow in r²SCAN, and may ionise in a larger cell. Its form is of a sort that in HSE06 is almost never as stable as charge +1, except in Ga-rich films with no In.", "r²SCAN": 360.0, "LAK": 364.0, "HSE06": 377.0}, {"member": "cell 4, site 73, In 18 (5 O)", "note": "Its form is shallow in r²SCAN, and may ionise in a larger cell. Its form lies over another that a wider search found at its site. Its form is of a sort that in HSE06 is almost never as stable as charge +1, except in Ga-rich films with no In.", "r²SCAN": 192.0, "LAK": 185.0, "HSE06": 201.0}, {"member": "cell 4, site 73, In 24 (3 O and 1 H)", "note": "Its form is shallow in r²SCAN, and may ionise in a larger cell. Its form lies over another that a wider search found at its site. Its form is of a sort that in HSE06 is almost never as stable as charge +1, except in Ga-rich films with no In.", "r²SCAN": 156.0, "LAK": 148.0}, {"member": "cell 4, site 73, from a later search, In 24 (3 O)", "note": "Its form lies over another that a wider search found at its site. Its form is of a sort that in HSE06 is almost never as stable as charge +1, except in Ga-rich films with no In.", "r²SCAN": 295.0, "LAK": 308.0, "HSE06": 314.0}, {"member": "cell 5, site 79, In 8 (3 O)", "note": "Its form is shallow in r²SCAN, and may ionise in a larger cell. Its form lies over another that a wider search found at its site. Its form is of a sort that in HSE06 is almost never as stable as charge +1, except in Ga-rich films with no In.", "r²SCAN": 271.0, "LAK": 276.0, "HSE06": 289.0}, {"member": "cell 5, site 82, In 0 (5 O)", "note": "Its form is shallow in r²SCAN, and may ionise in a larger cell. Its form leaves a lasting rearrangement of the film. Its form lies over another that a wider search found at its site. Its form is of a sort that in HSE06 is almost never as stable as charge +1, except in Ga-rich films with no In.", "r²SCAN": 282.0, "LAK": 275.0, "HSE06": 301.0}, {"member": "cell 5, site 82, In 1 (4 O)", "note": "Its form is shallow in r²SCAN, and may ionise in a larger cell. Its form leaves a lasting rearrangement of the film. Its form lies over another that a wider search found at its site. Its form is of a sort that in HSE06 is almost never as stable as charge +1, except in Ga-rich films with no In.", "r²SCAN": 292.0, "HSE06": 313.0}, {"member": "cell 5, site 82, from a later search, In 13 (4 O)", "note": "Its form is shallow in r²SCAN, and may ionise in a larger cell. Its form lies over another that a wider search found at its site. Its form is of a sort that in HSE06 is almost never as stable as charge +1, except in Ga-rich films with no In. Its form relaxes to another structure in HSE06.", "r²SCAN": 201.0, "LAK": 215.0, "HSE06": 220.0}, {"member": "cell 5, site 86, In 21 (5 O)", "note": "Its form is of a sort that in HSE06 is almost never as stable as charge +1, except in Ga-rich films with no In.", "r²SCAN": 262.0, "LAK": 266.0, "HSE06": 275.0}, {"member": "cell 5, site 86, In 32 (3 O)", "note": "Its form is of a sort that in HSE06 is almost never as stable as charge +1, except in Ga-rich films with no In.", "r²SCAN": 260.0, "LAK": 277.0, "HSE06": 280.0}, {"member": "cell 6, site 148, In 17 (3 O)", "note": "Its form is shallow in r²SCAN, and may ionise in a larger cell. Its form lies over another that a wider search found at its site. Its form is of a sort that in HSE06 is almost never as stable as charge +1, except in Ga-rich films with no In.", "r²SCAN": 270.0, "LAK": 287.0, "HSE06": 293.0}, {"member": "cell 6, site 148, from a later search, In 10 (5 O)", "note": "Its form is shallow in r²SCAN, and may ionise in a larger cell. Its form is of a sort that in HSE06 is almost never as stable as charge +1, except in Ga-rich films with no In.", "r²SCAN": 416.0, "LAK": 431.0, "HSE06": 442.0}, {"member": "cell 6, site 90, In 26 (3 O)", "note": "Its form is shallow in r²SCAN, and may ionise in a larger cell. Its form leaves a lasting rearrangement of the film. Its form is of a sort that in HSE06 is almost never as stable as charge +1, except in Ga-rich films with no In."}, {"note": "Its form is shallow in r²SCAN, and may ionise in a larger cell. Its form lies over another that a wider search found at its site. Its form is of a sort that in HSE06 is almost never as stable as charge +1, except in Ga-rich films with no In. Its form relaxes to another structure in HSE06.", "r²SCAN": 207.0, "LAK": 215.0, "HSE06": 229.0}, {"member": "cell 7, site 147, In 23 (4 O and 1 H)", "note": "Its form is shallow in r²SCAN, and may ionise in a larger cell. Its form is of a sort that in HSE06 is almost never as stable as charge +1, except in Ga-rich films with no In.", "r²SCAN": 348.0, "LAK": 364.0, "HSE06": 376.0}, {"member": "cell 7, site 147, In 26 (4 O)", "note": "Its form is shallow in r²SCAN, and may ionise in a larger cell. Its form is of a sort that in HSE06 is almost never as stable as charge +1, except in Ga-rich films with no In.", "r²SCAN": 248.0, "LAK": 264.0, "HSE06": 269.0}]}, {"quantity": "the size of ¹⁷O's C_Q at the most changed O within 4 Å at charge −1 (with two electrons trapped on metals), in MHz", "methods_and_checks": ["Plane-wave PAW DFT in VASP 6.6.1, with the potentials In_d, Ga_d_GW, Zn, O and H, at 450 eV, in a periodic amorphous cell of about 72 metal atoms, made self-consistent at the one k-point (¼, ¼, ¼). Each run begins with a rough one in PBEsol, which in a charged cell gives a BRMIX warning, as it starts from neutral atoms. Every run is a single point at a structure that r²SCAN relaxed in our DFT code, in a cell that a learned potential had quenched. A defect's structure is a minimum from a search about one site. It needn't be the lowest there, nor its charge the stable one. The cell has one defect for about 100 O, and a uniform background cancels any charge. Its O are matched to the perfect film's by the least movement, which also names any vacant site, and a distance from the defect is from the nearest of that site and its H. r²SCAN and LAK are meta-GGAs, and HSE06 is a screened hybrid. A quadrupole coupling, as NMR sees it, is C_Q = eQV_zz/h, where V_zz is the largest principal value in size of the electric field gradient at the nucleus, with the atoms at rest and no spin. η is that tensor's asymmetry, from 0 to 1, and near 1 the sign of C_Q means little. Q is 2.85783 for ²H, −25.58 for ¹⁷O, 772 for ¹¹⁵In, 107 for ⁷¹Ga and 122 for ⁶⁷Zn, in mb (Pyykkö, Mol. Phys. 116, 1328, 2018), the last good to 8%. The cores are frozen, so their polarisation is left out. The atoms described are any H, any hydroxyl's O, the nearest metal to any H on metal and, where electrons are trapped, the nearby metal or pair of metals whose spheres gain most s electrons in r²SCAN. Beside an H, those must also match the metals that hold the electrons in our DFT code. If that leaves no O or no metal, the most changed one is added, which is that within 4 Å whose 1s level the defect moves most, up or down. In, Ga and Zn count as bonded to O within 2.65, 2.35 and 2.5 Å, and to H within 2.45, 2.2 and 2.25, and H to O within 1.3. Against PySCF's r²SCAN with all electrons in 11 small molecules, the gradients at In, Ga and Zn were on average 10 to 12% too small with the usual potentials, and 2 to 4% with semicore ones, which free the next s and p shells. With either they were about 4% too small at O, and 3% too large at H. In four cells of amorphous InGaZnO₄, semicore potentials raised In's by 10%, Ga's by 9% and Zn's by 4%. No value here is corrected for that. In five defects' cells with the usual potentials, a cutoff of 600 eV or four k-points moved an element's in r²SCAN by under 1% on average. No larger cell was tried, and no second code has repeated a film. Against seven measured couplings of Zn, Ga and O in crystalline oxides and hydroxides, r²SCAN's median miss was 20%, which misses our bar of 15%, LAK's 20% and HSE06's 18%. r²SCAN's were 20 to 26% too small at three Ga, 43% at the one Zn, and up to 17% too large at three O. With semicore potentials, which we tried afterwards, its median miss was 18%. We found none at In or H, or in a film."], "members": [{"note": "Its form is shallow in r²SCAN, and may ionise in a larger cell. Its form lies over another that a wider search found at its site. Its form is of a sort that in HSE06 is almost never as stable as charge +1, except in Ga-rich films with no In.", "r²SCAN": 5.46, "LAK": 5.0, "HSE06": 5.74}, {"member": "cell 1, site 154, from a later search, O 83 (In2Ga)", "note": "Its form is shallow in r²SCAN, and may ionise in a larger cell. Its form lies over another that a wider search found at its site. Its form is of a sort that in HSE06 is almost never as stable as charge +1, except in Ga-rich films with no In.", "r²SCAN": 4.41, "HSE06": 4.59}, {"member": "cell 2, site 143, O 109 (In4)", "note": "Its form is shallow in r²SCAN, and may ionise in a larger cell. Its form lies over another that a wider search found at its site. Its form is of a sort that in HSE06 is almost never as stable as charge +1, except in Ga-rich films with no In.", "r²SCAN": 2.9, "LAK": 2.83, "HSE06": 3.08}, {"member": "cell 2, site 145, O 99 (InGaZn)", "note": "Its form is of a sort that in HSE06 is almost never as stable as charge +1, except in Ga-rich films with no In.", "LAK": 3.83, "HSE06": 4.37}, {"member": "cell 2, site 148, O 165 (In2Ga)", "note": "Its form lies over another that a wider search found at its site. Its form is of a sort that in HSE06 is almost never as stable as charge +1, except in Ga-rich films with no In.", "r²SCAN": 5.36, "LAK": 5.01, "HSE06": 5.63}, {"member": "cell 3, site 132, O 85 (In2GaZn)", "note": "Its form lies over another that a wider search found at its site. Its form is of a sort that in HSE06 is almost never as stable as charge +1, except in Ga-rich films with no In.", "r²SCAN": 2.13, "LAK": 2.07, "HSE06": 2.12}, {"member": "cell 3, site 135, O 106 (GaZn2)", "note": "Its form is shallow in r²SCAN, and may ionise in a larger cell. Its form is of a sort that in HSE06 is almost never as stable as charge +1, except in Ga-rich films with no In.", "r²SCAN": 4.73, "LAK": 4.52, "HSE06": 5.27}, {"member": "cell 3, site 82, O 80 (In3Ga)", "note": "Its form lies over another that a wider search found at its site. Its form is of a sort that in HSE06 is almost never as stable as charge +1, except in Ga-rich films with no In.", "r²SCAN": 3.1, "LAK": 3.01, "HSE06": 3.19}, {"member": "cell 4, site 103, O 90 (InZn2)", "note": "Its form is shallow in r²SCAN, and may ionise in a larger cell. Its form lies over another that a wider search found at its site. Its form is of a sort that in HSE06 is almost never as stable as charge +1, except in Ga-rich films with no In.", "r²SCAN": 3.54, "LAK": 3.29, "HSE06": 3.72}, {"member": "cell 4, site 139, O 99 (InZn3)", "note": "Its form is shallow in r²SCAN, and may ionise in a larger cell. Its form is of a sort that in HSE06 is almost never as stable as charge +1, except in Ga-rich films with no In.", "r²SCAN": 1.73, "LAK": 1.69, "HSE06": 1.79}, {"member": "cell 4, site 73, O 155 (In2GaZn)", "note": "Its form is shallow in r²SCAN, and may ionise in a larger cell. Its form lies over another that a wider search found at its site. Its form is of a sort that in HSE06 is almost never as stable as charge +1, except in Ga-rich films with no In.", "r²SCAN": 1.42, "LAK": 1.38, "HSE06": 1.42}, {"member": "cell 4, site 73, from a later search, O 96 (In2Ga)", "note": "Its form lies over another that a wider search found at its site. Its form is of a sort that in HSE06 is almost never as stable as charge +1, except in Ga-rich films with no In.", "r²SCAN": 4.8, "LAK": 4.53, "HSE06": 5.06}, {"member": "cell 5, site 79, O 159 (In2Zn2)", "note": "Its form is shallow in r²SCAN, and may ionise in a larger cell. Its form lies over another that a wider search found at its site. Its form is of a sort that in HSE06 is almost never as stable as charge +1, except in Ga-rich films with no In.", "r²SCAN": 4.75, "LAK": 4.48, "HSE06": 4.94}, {"member": "cell 5, site 82, O 118 (In2Zn)", "note": "Its form is shallow in r²SCAN, and may ionise in a larger cell. Its form leaves a lasting rearrangement of the film. Its form lies over another that a wider search found at its site. Its form is of a sort that in HSE06 is almost never as stable as charge +1, except in Ga-rich films with no In.", "r²SCAN": 5.31, "LAK": 4.92, "HSE06": 5.57}, {"member": "cell 5, site 82, from a later search, O 86 (InZn3)", "note": "Its form is shallow in r²SCAN, and may ionise in a larger cell. Its form lies over another that a wider search found at its site. Its form is of a sort that in HSE06 is almost never as stable as charge +1, except in Ga-rich films with no In. Its form relaxes to another structure in HSE06.", "r²SCAN": 1.69, "LAK": 1.57, "HSE06": 1.86}, {"member": "cell 5, site 86, O 119 (In2Ga)", "note": "Its form is of a sort that in HSE06 is almost never as stable as charge +1, except in Ga-rich films with no In.", "r²SCAN": 3.08, "LAK": 2.96, "HSE06": 3.21}, {"member": "cell 6, site 148, O 139 (In2GaZn)", "note": "Its form is shallow in r²SCAN, and may ionise in a larger cell. Its form lies over another that a wider search found at its site. Its form is of a sort that in HSE06 is almost never as stable as charge +1, except in Ga-rich films with no In.", "r²SCAN": 2.5, "LAK": 2.35, "HSE06": 2.68}, {"member": "cell 6, site 148, from a later search, O 83 (InGaZn2)", "note": "Its form is shallow in r²SCAN, and may ionise in a larger cell. Its form is of a sort that in HSE06 is almost never as stable as charge +1, except in Ga-rich films with no In.", "r²SCAN": 2.32, "LAK": 2.05, "HSE06": 2.5}, {"note": "Its form is shallow in r²SCAN, and may ionise in a larger cell. Its form leaves a lasting rearrangement of the film. Its form is of a sort that in HSE06 is almost never as stable as charge +1, except in Ga-rich films with no In."}, {"note": "Its form is shallow in r²SCAN, and may ionise in a larger cell. Its form lies over another that a wider search found at its site. Its form is of a sort that in HSE06 is almost never as stable as charge +1, except in Ga-rich films with no In.", "r²SCAN": 3.84, "LAK": 3.65, "HSE06": 4.05}, {"note": "Its form is shallow in r²SCAN, and may ionise in a larger cell. Its form lies over another that a wider search found at its site. Its form is of a sort that in HSE06 is almost never as stable as charge +1, except in Ga-rich films with no In. Its form relaxes to another structure in HSE06.", "r²SCAN": 2.93, "LAK": 2.85, "HSE06": 3.18}, {"member": "cell 7, site 147, O 148 (In3Zn)", "note": "Its form is shallow in r²SCAN, and may ionise in a larger cell. Its form is of a sort that in HSE06 is almost never as stable as charge +1, except in Ga-rich films with no In.", "r²SCAN": 2.77, "LAK": 2.67, "HSE06": 2.94}]}, {"quantity": "the size of ⁷¹Ga's C_Q at a metal with a share of the trapped electrons at charge −1 (with two electrons trapped on metals), in MHz", "methods_and_checks": ["Plane-wave PAW DFT in VASP 6.6.1, with the potentials In_d, Ga_d_GW, Zn, O and H, at 450 eV, in a periodic amorphous cell of about 72 metal atoms, made self-consistent at the one k-point (¼, ¼, ¼). Each run begins with a rough one in PBEsol, which in a charged cell gives a BRMIX warning, as it starts from neutral atoms. Every run is a single point at a structure that r²SCAN relaxed in our DFT code, in a cell that a learned potential had quenched. A defect's structure is a minimum from a search about one site. It needn't be the lowest there, nor its charge the stable one. The cell has one defect for about 100 O, and a uniform background cancels any charge. Its O are matched to the perfect film's by the least movement, which also names any vacant site, and a distance from the defect is from the nearest of that site and its H. r²SCAN and LAK are meta-GGAs, and HSE06 is a screened hybrid. A quadrupole coupling, as NMR sees it, is C_Q = eQV_zz/h, where V_zz is the largest principal value in size of the electric field gradient at the nucleus, with the atoms at rest and no spin. η is that tensor's asymmetry, from 0 to 1, and near 1 the sign of C_Q means little. Q is 2.85783 for ²H, −25.58 for ¹⁷O, 772 for ¹¹⁵In, 107 for ⁷¹Ga and 122 for ⁶⁷Zn, in mb (Pyykkö, Mol. Phys. 116, 1328, 2018), the last good to 8%. The cores are frozen, so their polarisation is left out. The atoms described are any H, any hydroxyl's O, the nearest metal to any H on metal and, where electrons are trapped, the nearby metal or pair of metals whose spheres gain most s electrons in r²SCAN. Beside an H, those must also match the metals that hold the electrons in our DFT code. If that leaves no O or no metal, the most changed one is added, which is that within 4 Å whose 1s level the defect moves most, up or down. In, Ga and Zn count as bonded to O within 2.65, 2.35 and 2.5 Å, and to H within 2.45, 2.2 and 2.25, and H to O within 1.3. Against PySCF's r²SCAN with all electrons in 11 small molecules, the gradients at In, Ga and Zn were on average 10 to 12% too small with the usual potentials, and 2 to 4% with semicore ones, which free the next s and p shells. With either they were about 4% too small at O, and 3% too large at H. In four cells of amorphous InGaZnO₄, semicore potentials raised In's by 10%, Ga's by 9% and Zn's by 4%. No value here is corrected for that. In five defects' cells with the usual potentials, a cutoff of 600 eV or four k-points moved an element's in r²SCAN by under 1% on average. No larger cell was tried, and no second code has repeated a film. Against seven measured couplings of Zn, Ga and O in crystalline oxides and hydroxides, r²SCAN's median miss was 20%, which misses our bar of 15%, LAK's 20% and HSE06's 18%. r²SCAN's were 20 to 26% too small at three Ga, 43% at the one Zn, and up to 17% too large at three O. With semicore potentials, which we tried afterwards, its median miss was 18%. We found none at In or H, or in a film."], "members": [{"member": "cell 1, site 154, from a later search, Ga 41 (3 O)", "note": "Its form is shallow in r²SCAN, and may ionise in a larger cell. Its form lies over another that a wider search found at its site. Its form is of a sort that in HSE06 is almost never as stable as charge +1, except in Ga-rich films with no In.", "r²SCAN": 16.4, "LAK": 18.1, "HSE06": 18.1}, {"member": "cell 2, site 145, Ga 45 (3 O)", "note": "Its form is of a sort that in HSE06 is almost never as stable as charge +1, except in Ga-rich films with no In.", "r²SCAN": 16.5, "LAK": 17.3, "HSE06": 17.1}, {"member": "cell 2, site 148, Ga 37 (3 O)", "note": "Its form lies over another that a wider search found at its site. Its form is of a sort that in HSE06 is almost never as stable as charge +1, except in Ga-rich films with no In.", "r²SCAN": 12.9, "LAK": 14.5, "HSE06": 13.2}, {"member": "cell 4, site 139, Ga 42 (3 O)", "note": "Its form is shallow in r²SCAN, and may ionise in a larger cell. Its form is of a sort that in HSE06 is almost never as stable as charge +1, except in Ga-rich films with no In.", "r²SCAN": 22.2, "LAK": 24.0, "HSE06": 23.2}, {"note": "Its form is shallow in r²SCAN, and may ionise in a larger cell. Its form lies over another that a wider search found at its site. Its form is of a sort that in HSE06 is almost never as stable as charge +1, except in Ga-rich films with no In.", "r²SCAN": 17.4, "LAK": 19.1, "HSE06": 18.7}, {"note": "Its form is shallow in r²SCAN, and may ionise in a larger cell. Its form lies over another that a wider search found at its site. Its form is of a sort that in HSE06 is almost never as stable as charge +1, except in Ga-rich films with no In. Its form relaxes to another structure in HSE06.", "r²SCAN": 18.4, "LAK": 20.1, "HSE06": 19.6}], "agreement": {"margin": 0.2, "all methods": {"on_each_member's_sign": {"agree": 6, "disagree": 0}, "on_each_pair's_order": {"agree": 14, "disagree": 0, "too_close_to_tell": 1}}, "LAK against r²SCAN": {"on_each_member's_sign": {"agree": 6, "disagree": 0}, "on_each_pair's_order": {"agree": 14, "disagree": 0, "too_close_to_tell": 1}, "mean_difference": 1.55, "mean_absolute_difference_as_percent_of_the_mean_size": 9.0, "mean_absolute_difference_in_changes_between_members_as_percent_of_their_mean_size": 9.9}, "HSE06 against r²SCAN": {"on_each_member's_sign": {"agree": 6, "disagree": 0}, "on_each_pair's_order": {"agree": 14, "disagree": 0, "too_close_to_tell": 1}, "mean_difference": 1.02, "mean_absolute_difference_as_percent_of_the_mean_size": 5.9, "mean_absolute_difference_in_changes_between_members_as_percent_of_their_mean_size": 17.4}}}, {"quantity": "the size of ⁶⁷Zn's C_Q at a metal with a share of the trapped electrons at charge −1 (with two electrons trapped on metals), in MHz", "methods_and_checks": ["Plane-wave PAW DFT in VASP 6.6.1, with the potentials In_d, Ga_d_GW, Zn, O and H, at 450 eV, in a periodic amorphous cell of about 72 metal atoms, made self-consistent at the one k-point (¼, ¼, ¼). Each run begins with a rough one in PBEsol, which in a charged cell gives a BRMIX warning, as it starts from neutral atoms. Every run is a single point at a structure that r²SCAN relaxed in our DFT code, in a cell that a learned potential had quenched. A defect's structure is a minimum from a search about one site. It needn't be the lowest there, nor its charge the stable one. The cell has one defect for about 100 O, and a uniform background cancels any charge. Its O are matched to the perfect film's by the least movement, which also names any vacant site, and a distance from the defect is from the nearest of that site and its H. r²SCAN and LAK are meta-GGAs, and HSE06 is a screened hybrid. A quadrupole coupling, as NMR sees it, is C_Q = eQV_zz/h, where V_zz is the largest principal value in size of the electric field gradient at the nucleus, with the atoms at rest and no spin. η is that tensor's asymmetry, from 0 to 1, and near 1 the sign of C_Q means little. Q is 2.85783 for ²H, −25.58 for ¹⁷O, 772 for ¹¹⁵In, 107 for ⁷¹Ga and 122 for ⁶⁷Zn, in mb (Pyykkö, Mol. Phys. 116, 1328, 2018), the last good to 8%. The cores are frozen, so their polarisation is left out. The atoms described are any H, any hydroxyl's O, the nearest metal to any H on metal and, where electrons are trapped, the nearby metal or pair of metals whose spheres gain most s electrons in r²SCAN. Beside an H, those must also match the metals that hold the electrons in our DFT code. If that leaves no O or no metal, the most changed one is added, which is that within 4 Å whose 1s level the defect moves most, up or down. In, Ga and Zn count as bonded to O within 2.65, 2.35 and 2.5 Å, and to H within 2.45, 2.2 and 2.25, and H to O within 1.3. Against PySCF's r²SCAN with all electrons in 11 small molecules, the gradients at In, Ga and Zn were on average 10 to 12% too small with the usual potentials, and 2 to 4% with semicore ones, which free the next s and p shells. With either they were about 4% too small at O, and 3% too large at H. In four cells of amorphous InGaZnO₄, semicore potentials raised In's by 10%, Ga's by 9% and Zn's by 4%. No value here is corrected for that. In five defects' cells with the usual potentials, a cutoff of 600 eV or four k-points moved an element's in r²SCAN by under 1% on average. No larger cell was tried, and no second code has repeated a film. Against seven measured couplings of Zn, Ga and O in crystalline oxides and hydroxides, r²SCAN's median miss was 20%, which misses our bar of 15%, LAK's 20% and HSE06's 18%. r²SCAN's were 20 to 26% too small at three Ga, 43% at the one Zn, and up to 17% too large at three O. With semicore potentials, which we tried afterwards, its median miss was 18%. We found none at In or H, or in a film."], "members": [{"member": "cell 1, site 154, from a later search, Zn 52 (3 O)", "note": "Its form is shallow in r²SCAN, and may ionise in a larger cell. Its form lies over another that a wider search found at its site. Its form is of a sort that in HSE06 is almost never as stable as charge +1, except in Ga-rich films with no In.", "r²SCAN": 32.9, "LAK": 34.1, "HSE06": 34.3}, {"member": "cell 6, site 148, from a later search, Zn 71 (3 O)", "note": "Its form is shallow in r²SCAN, and may ionise in a larger cell. Its form is of a sort that in HSE06 is almost never as stable as charge +1, except in Ga-rich films with no In.", "r²SCAN": 12.4, "HSE06": 12.9}, {"note": "Its form is shallow in r²SCAN, and may ionise in a larger cell. Its form lies over another that a wider search found at its site. Its form is of a sort that in HSE06 is almost never as stable as charge +1, except in Ga-rich films with no In.", "r²SCAN": 12.3, "LAK": 13.4, "HSE06": 13.7}]}, {"quantity": "the size of ⁶⁷Zn's C_Q at the nearest metal to an H on metal at charge −1 (with two electrons trapped on metals), in MHz", "methods_and_checks": ["Plane-wave PAW DFT in VASP 6.6.1, with the potentials In_d, Ga_d_GW, Zn, O and H, at 450 eV, in a periodic amorphous cell of about 72 metal atoms, made self-consistent at the one k-point (¼, ¼, ¼). Each run begins with a rough one in PBEsol, which in a charged cell gives a BRMIX warning, as it starts from neutral atoms. Every run is a single point at a structure that r²SCAN relaxed in our DFT code, in a cell that a learned potential had quenched. A defect's structure is a minimum from a search about one site. It needn't be the lowest there, nor its charge the stable one. The cell has one defect for about 100 O, and a uniform background cancels any charge. Its O are matched to the perfect film's by the least movement, which also names any vacant site, and a distance from the defect is from the nearest of that site and its H. r²SCAN and LAK are meta-GGAs, and HSE06 is a screened hybrid. A quadrupole coupling, as NMR sees it, is C_Q = eQV_zz/h, where V_zz is the largest principal value in size of the electric field gradient at the nucleus, with the atoms at rest and no spin. η is that tensor's asymmetry, from 0 to 1, and near 1 the sign of C_Q means little. Q is 2.85783 for ²H, −25.58 for ¹⁷O, 772 for ¹¹⁵In, 107 for ⁷¹Ga and 122 for ⁶⁷Zn, in mb (Pyykkö, Mol. Phys. 116, 1328, 2018), the last good to 8%. The cores are frozen, so their polarisation is left out. The atoms described are any H, any hydroxyl's O, the nearest metal to any H on metal and, where electrons are trapped, the nearby metal or pair of metals whose spheres gain most s electrons in r²SCAN. Beside an H, those must also match the metals that hold the electrons in our DFT code. If that leaves no O or no metal, the most changed one is added, which is that within 4 Å whose 1s level the defect moves most, up or down. In, Ga and Zn count as bonded to O within 2.65, 2.35 and 2.5 Å, and to H within 2.45, 2.2 and 2.25, and H to O within 1.3. Against PySCF's r²SCAN with all electrons in 11 small molecules, the gradients at In, Ga and Zn were on average 10 to 12% too small with the usual potentials, and 2 to 4% with semicore ones, which free the next s and p shells. With either they were about 4% too small at O, and 3% too large at H. In four cells of amorphous InGaZnO₄, semicore potentials raised In's by 10%, Ga's by 9% and Zn's by 4%. No value here is corrected for that. In five defects' cells with the usual potentials, a cutoff of 600 eV or four k-points moved an element's in r²SCAN by under 1% on average. No larger cell was tried, and no second code has repeated a film. Against seven measured couplings of Zn, Ga and O in crystalline oxides and hydroxides, r²SCAN's median miss was 20%, which misses our bar of 15%, LAK's 20% and HSE06's 18%. r²SCAN's were 20 to 26% too small at three Ga, 43% at the one Zn, and up to 17% too large at three O. With semicore potentials, which we tried afterwards, its median miss was 18%. We found none at In or H, or in a film."], "members": [{"member": "cell 1, site 154, from a later search, Zn 68 (3 O and 1 H)", "note": "Its form is shallow in r²SCAN, and may ionise in a larger cell. Its form lies over another that a wider search found at its site. Its form is of a sort that in HSE06 is almost never as stable as charge +1, except in Ga-rich films with no In.", "r²SCAN": 25.1, "LAK": 25.8, "HSE06": 25.9}, {"member": "cell 2, site 143, Zn 71 (3 O and 1 H)", "note": "Its form is shallow in r²SCAN, and may ionise in a larger cell. Its form lies over another that a wider search found at its site. Its form is of a sort that in HSE06 is almost never as stable as charge +1, except in Ga-rich films with no In.", "r²SCAN": 19.1, "LAK": 19.3, "HSE06": 19.7}, {"member": "cell 2, site 148, Zn 61 (4 O and 1 H)", "note": "Its form lies over another that a wider search found at its site. Its form is of a sort that in HSE06 is almost never as stable as charge +1, except in Ga-rich films with no In.", "r²SCAN": 20.1, "LAK": 20.6, "HSE06": 20.5}, {"member": "cell 3, site 132, Zn 62 (3 O and 1 H)", "note": "Its form lies over another that a wider search found at its site. Its form is of a sort that in HSE06 is almost never as stable as charge +1, except in Ga-rich films with no In.", "r²SCAN": 21.6, "LAK": 21.8, "HSE06": 22.3}, {"member": "cell 4, site 73, Zn 49 (3 O and 1 H)", "note": "Its form is shallow in r²SCAN, and may ionise in a larger cell. Its form lies over another that a wider search found at its site. Its form is of a sort that in HSE06 is almost never as stable as charge +1, except in Ga-rich films with no In.", "r²SCAN": 14.9, "LAK": 15.1, "HSE06": 15.4}, {"member": "cell 4, site 73, from a later search, Zn 67 (3 O and 1 H)", "note": "Its form lies over another that a wider search found at its site. Its form is of a sort that in HSE06 is almost never as stable as charge +1, except in Ga-rich films with no In.", "r²SCAN": 27.1, "LAK": 27.8, "HSE06": 27.8}, {"member": "cell 5, site 79, Zn 65 (3 O and 1 H)", "note": "Its form is shallow in r²SCAN, and may ionise in a larger cell. Its form lies over another that a wider search found at its site. Its form is of a sort that in HSE06 is almost never as stable as charge +1, except in Ga-rich films with no In.", "r²SCAN": 15.4, "LAK": 15.5, "HSE06": 16.0}, {"member": "cell 6, site 148, Zn 71 (3 O and 1 H)", "note": "Its form is shallow in r²SCAN, and may ionise in a larger cell. Its form lies over another that a wider search found at its site. Its form is of a sort that in HSE06 is almost never as stable as charge +1, except in Ga-rich films with no In.", "r²SCAN": 9.1, "LAK": 9.4, "HSE06": 9.6}, {"member": "cell 6, site 148, from a later search, Zn 58 (3 O and 1 H)", "note": "Its form is shallow in r²SCAN, and may ionise in a larger cell. Its form is of a sort that in HSE06 is almost never as stable as charge +1, except in Ga-rich films with no In.", "r²SCAN": 26.1, "LAK": 26.7, "HSE06": 26.9}], "agreement": {"margin": 0.2, "all methods": {"on_each_member's_sign": {"agree": 9, "disagree": 0}, "on_each_pair's_order": {"agree": 36, "disagree": 0}}, "LAK against r²SCAN": {"on_each_member's_sign": {"agree": 9, "disagree": 0}, "on_each_pair's_order": {"agree": 36, "disagree": 0}, "mean_difference": 0.389, "mean_absolute_difference_as_percent_of_the_mean_size": 2.0, "mean_absolute_difference_in_changes_between_members_as_percent_of_their_mean_size": 3.9}, "HSE06 against r²SCAN": {"on_each_member's_sign": {"agree": 9, "disagree": 0}, "on_each_pair's_order": {"agree": 36, "disagree": 0}, "mean_difference": 0.622, "mean_absolute_difference_as_percent_of_the_mean_size": 3.1, "mean_absolute_difference_in_changes_between_members_as_percent_of_their_mean_size": 2.4}}}, {"quantity": "the size of ¹¹⁵In's C_Q at the nearest metal to an H on metal at charge −1 (with two electrons trapped on metals), in MHz", "methods_and_checks": ["Plane-wave PAW DFT in VASP 6.6.1, with the potentials In_d, Ga_d_GW, Zn, O and H, at 450 eV, in a periodic amorphous cell of about 72 metal atoms, made self-consistent at the one k-point (¼, ¼, ¼). Each run begins with a rough one in PBEsol, which in a charged cell gives a BRMIX warning, as it starts from neutral atoms. Every run is a single point at a structure that r²SCAN relaxed in our DFT code, in a cell that a learned potential had quenched. A defect's structure is a minimum from a search about one site. It needn't be the lowest there, nor its charge the stable one. The cell has one defect for about 100 O, and a uniform background cancels any charge. Its O are matched to the perfect film's by the least movement, which also names any vacant site, and a distance from the defect is from the nearest of that site and its H. r²SCAN and LAK are meta-GGAs, and HSE06 is a screened hybrid. A quadrupole coupling, as NMR sees it, is C_Q = eQV_zz/h, where V_zz is the largest principal value in size of the electric field gradient at the nucleus, with the atoms at rest and no spin. η is that tensor's asymmetry, from 0 to 1, and near 1 the sign of C_Q means little. Q is 2.85783 for ²H, −25.58 for ¹⁷O, 772 for ¹¹⁵In, 107 for ⁷¹Ga and 122 for ⁶⁷Zn, in mb (Pyykkö, Mol. Phys. 116, 1328, 2018), the last good to 8%. The cores are frozen, so their polarisation is left out. The atoms described are any H, any hydroxyl's O, the nearest metal to any H on metal and, where electrons are trapped, the nearby metal or pair of metals whose spheres gain most s electrons in r²SCAN. Beside an H, those must also match the metals that hold the electrons in our DFT code. If that leaves no O or no metal, the most changed one is added, which is that within 4 Å whose 1s level the defect moves most, up or down. In, Ga and Zn count as bonded to O within 2.65, 2.35 and 2.5 Å, and to H within 2.45, 2.2 and 2.25, and H to O within 1.3. Against PySCF's r²SCAN with all electrons in 11 small molecules, the gradients at In, Ga and Zn were on average 10 to 12% too small with the usual potentials, and 2 to 4% with semicore ones, which free the next s and p shells. With either they were about 4% too small at O, and 3% too large at H. In four cells of amorphous InGaZnO₄, semicore potentials raised In's by 10%, Ga's by 9% and Zn's by 4%. No value here is corrected for that. In five defects' cells with the usual potentials, a cutoff of 600 eV or four k-points moved an element's in r²SCAN by under 1% on average. No larger cell was tried, and no second code has repeated a film. Against seven measured couplings of Zn, Ga and O in crystalline oxides and hydroxides, r²SCAN's median miss was 20%, which misses our bar of 15%, LAK's 20% and HSE06's 18%. r²SCAN's were 20 to 26% too small at three Ga, 43% at the one Zn, and up to 17% too large at three O. With semicore potentials, which we tried afterwards, its median miss was 18%. We found none at In or H, or in a film."], "members": [{"member": "cell 2, site 145, In 9 (4 O and 1 H)", "note": "Its form is of a sort that in HSE06 is almost never as stable as charge +1, except in Ga-rich films with no In.", "r²SCAN": 207.0, "LAK": 204.0, "HSE06": 215.0}, {"member": "cell 4, site 103, In 30 (4 O and 1 H)", "note": "Its form is shallow in r²SCAN, and may ionise in a larger cell. Its form lies over another that a wider search found at its site. Its form is of a sort that in HSE06 is almost never as stable as charge +1, except in Ga-rich films with no In.", "r²SCAN": 135.0, "LAK": 134.0, "HSE06": 144.0}, {"member": "cell 5, site 82, In 13 (5 O and 1 H)", "note": "Its form is shallow in r²SCAN, and may ionise in a larger cell. Its form leaves a lasting rearrangement of the film. Its form lies over another that a wider search found at its site. Its form is of a sort that in HSE06 is almost never as stable as charge +1, except in Ga-rich films with no In.", "r²SCAN": 154.0, "LAK": 154.0}, {"member": "cell 5, site 82, from a later search, In 1 (5 O and 1 H)", "note": "Its form is shallow in r²SCAN, and may ionise in a larger cell. Its form lies over another that a wider search found at its site. Its form is of a sort that in HSE06 is almost never as stable as charge +1, except in Ga-rich films with no In. Its form relaxes to another structure in HSE06.", "r²SCAN": 310.0, "LAK": 307.0, "HSE06": 322.0}, {"member": "cell 5, site 86, In 2 (5 O and 1 H)", "note": "Its form is of a sort that in HSE06 is almost never as stable as charge +1, except in Ga-rich films with no In.", "r²SCAN": 261.0, "LAK": 259.0, "HSE06": 272.0}, {"member": "cell 6, site 90, In 9 (4 O and 1 H)", "note": "Its form is shallow in r²SCAN, and may ionise in a larger cell. Its form leaves a lasting rearrangement of the film. Its form is of a sort that in HSE06 is almost never as stable as charge +1, except in Ga-rich films with no In."}, {"note": "Its form is shallow in r²SCAN, and may ionise in a larger cell. Its form lies over another that a wider search found at its site. Its form is of a sort that in HSE06 is almost never as stable as charge +1, except in Ga-rich films with no In.", "r²SCAN": 132.0, "LAK": 133.0, "HSE06": 141.0}, {"note": "Its form is shallow in r²SCAN, and may ionise in a larger cell. Its form lies over another that a wider search found at its site. Its form is of a sort that in HSE06 is almost never as stable as charge +1, except in Ga-rich films with no In. Its form relaxes to another structure in HSE06.", "r²SCAN": 353.0, "LAK": 351.0, "HSE06": 373.0}]}, {"quantity": "the size of ¹¹⁵In's C_Q at the nearest metal to an H on metal at charge +1, in MHz", "methods_and_checks": ["Plane-wave PAW DFT in VASP 6.6.1, with the potentials In_d, Ga_d_GW, Zn, O and H, at 450 eV, in a periodic amorphous cell of about 72 metal atoms, made self-consistent at the one k-point (¼, ¼, ¼). Each run begins with a rough one in PBEsol, which in a charged cell gives a BRMIX warning, as it starts from neutral atoms. Every run is a single point at a structure that r²SCAN relaxed in our DFT code, in a cell that a learned potential had quenched. A defect's structure is a minimum from a search about one site. It needn't be the lowest there, nor its charge the stable one. The cell has one defect for about 100 O, and a uniform background cancels any charge. Its O are matched to the perfect film's by the least movement, which also names any vacant site, and a distance from the defect is from the nearest of that site and its H. r²SCAN and LAK are meta-GGAs, and HSE06 is a screened hybrid. A quadrupole coupling, as NMR sees it, is C_Q = eQV_zz/h, where V_zz is the largest principal value in size of the electric field gradient at the nucleus, with the atoms at rest and no spin. η is that tensor's asymmetry, from 0 to 1, and near 1 the sign of C_Q means little. Q is 2.85783 for ²H, −25.58 for ¹⁷O, 772 for ¹¹⁵In, 107 for ⁷¹Ga and 122 for ⁶⁷Zn, in mb (Pyykkö, Mol. Phys. 116, 1328, 2018), the last good to 8%. The cores are frozen, so their polarisation is left out. The atoms described are any H, any hydroxyl's O, the nearest metal to any H on metal and, where electrons are trapped, the nearby metal or pair of metals whose spheres gain most s electrons in r²SCAN. Beside an H, those must also match the metals that hold the electrons in our DFT code. If that leaves no O or no metal, the most changed one is added, which is that within 4 Å whose 1s level the defect moves most, up or down. In, Ga and Zn count as bonded to O within 2.65, 2.35 and 2.5 Å, and to H within 2.45, 2.2 and 2.25, and H to O within 1.3. Against PySCF's r²SCAN with all electrons in 11 small molecules, the gradients at In, Ga and Zn were on average 10 to 12% too small with the usual potentials, and 2 to 4% with semicore ones, which free the next s and p shells. With either they were about 4% too small at O, and 3% too large at H. In four cells of amorphous InGaZnO₄, semicore potentials raised In's by 10%, Ga's by 9% and Zn's by 4%. No value here is corrected for that. In five defects' cells with the usual potentials, a cutoff of 600 eV or four k-points moved an element's in r²SCAN by under 1% on average. No larger cell was tried, and no second code has repeated a film. Against seven measured couplings of Zn, Ga and O in crystalline oxides and hydroxides, r²SCAN's median miss was 20%, which misses our bar of 15%, LAK's 20% and HSE06's 18%. r²SCAN's were 20 to 26% too small at three Ga, 43% at the one Zn, and up to 17% too large at three O. With semicore potentials, which we tried afterwards, its median miss was 18%. We found none at In or H, or in a film."], "members": [{"member": "cell 2, site 145, In 9 (4 O and 1 H)", "r²SCAN": 245.0, "LAK": 241.0, "HSE06": 258.0}, {"member": "cell 3, site 82, In 26 (5 O and 1 H)", "r²SCAN": 137.0, "LAK": 136.0, "HSE06": 145.0}, {"member": "cell 4, site 73, In 24 (4 O and 1 H)", "r²SCAN": 166.0, "LAK": 163.0, "HSE06": 181.0}, {"member": "cell 5, site 79, In 8 (4 O and 1 H)", "r²SCAN": 189.0, "LAK": 187.0, "HSE06": 198.0}, {"member": "cell 5, site 82, In 13 (5 O and 1 H)", "note": "Its form lies over another that a wider search found at its site."}, {"member": "cell 5, site 86, In 10 (4 O and 1 H)", "note": "Its form leaves a lasting rearrangement of the film. Its form relaxes to another structure in HSE06.", "r²SCAN": 253.0, "LAK": 250.0, "HSE06": 264.0}, {"member": "cell 6, site 90, In 9 (4 O and 1 H)", "r²SCAN": 97.0, "LAK": 97.0, "HSE06": 106.0}, {"member": "cell 7, site 103, In 27 (5 O and 1 H)", "r²SCAN": 256.0, "LAK": 254.0, "HSE06": 267.0}, {"member": "cell 7, site 147, In 23 (4 O and 1 H)", "r²SCAN": 214.0, "LAK": 212.0, "HSE06": 225.0}]}, {"quantity": "the size of ⁷¹Ga's C_Q at the nearest metal to an H on metal at charge +1, in MHz", "methods_and_checks": ["Plane-wave PAW DFT in VASP 6.6.1, with the potentials In_d, Ga_d_GW, Zn, O and H, at 450 eV, in a periodic amorphous cell of about 72 metal atoms, made self-consistent at the one k-point (¼, ¼, ¼). Each run begins with a rough one in PBEsol, which in a charged cell gives a BRMIX warning, as it starts from neutral atoms. Every run is a single point at a structure that r²SCAN relaxed in our DFT code, in a cell that a learned potential had quenched. A defect's structure is a minimum from a search about one site. It needn't be the lowest there, nor its charge the stable one. The cell has one defect for about 100 O, and a uniform background cancels any charge. Its O are matched to the perfect film's by the least movement, which also names any vacant site, and a distance from the defect is from the nearest of that site and its H. r²SCAN and LAK are meta-GGAs, and HSE06 is a screened hybrid. A quadrupole coupling, as NMR sees it, is C_Q = eQV_zz/h, where V_zz is the largest principal value in size of the electric field gradient at the nucleus, with the atoms at rest and no spin. η is that tensor's asymmetry, from 0 to 1, and near 1 the sign of C_Q means little. Q is 2.85783 for ²H, −25.58 for ¹⁷O, 772 for ¹¹⁵In, 107 for ⁷¹Ga and 122 for ⁶⁷Zn, in mb (Pyykkö, Mol. Phys. 116, 1328, 2018), the last good to 8%. The cores are frozen, so their polarisation is left out. The atoms described are any H, any hydroxyl's O, the nearest metal to any H on metal and, where electrons are trapped, the nearby metal or pair of metals whose spheres gain most s electrons in r²SCAN. Beside an H, those must also match the metals that hold the electrons in our DFT code. If that leaves no O or no metal, the most changed one is added, which is that within 4 Å whose 1s level the defect moves most, up or down. In, Ga and Zn count as bonded to O within 2.65, 2.35 and 2.5 Å, and to H within 2.45, 2.2 and 2.25, and H to O within 1.3. Against PySCF's r²SCAN with all electrons in 11 small molecules, the gradients at In, Ga and Zn were on average 10 to 12% too small with the usual potentials, and 2 to 4% with semicore ones, which free the next s and p shells. With either they were about 4% too small at O, and 3% too large at H. In four cells of amorphous InGaZnO₄, semicore potentials raised In's by 10%, Ga's by 9% and Zn's by 4%. No value here is corrected for that. In five defects' cells with the usual potentials, a cutoff of 600 eV or four k-points moved an element's in r²SCAN by under 1% on average. No larger cell was tried, and no second code has repeated a film. Against seven measured couplings of Zn, Ga and O in crystalline oxides and hydroxides, r²SCAN's median miss was 20%, which misses our bar of 15%, LAK's 20% and HSE06's 18%. r²SCAN's were 20 to 26% too small at three Ga, 43% at the one Zn, and up to 17% too large at three O. With semicore potentials, which we tried afterwards, its median miss was 18%. We found none at In or H, or in a film."], "members": [{"member": "cell 3, site 135, Ga 45 (3 O and 1 H)", "r²SCAN": 7.6, "LAK": 7.5, "HSE06": 7.7}, {"member": "cell 4, site 139, Ga 42 (3 O and 1 H)", "note": "Its form leaves a lasting rearrangement of the film.", "r²SCAN": 13.9, "LAK": 14.0, "HSE06": 14.3}, {"r²SCAN": 20.6, "LAK": 21.1, "HSE06": 21.3}], "agreement": {"margin": 0.2, "all methods": {"on_each_member's_sign": {"agree": 3, "disagree": 0}, "on_each_pair's_order": {"agree": 3, "disagree": 0}}, "LAK against r²SCAN": {"on_each_member's_sign": {"agree": 3, "disagree": 0}, "on_each_pair's_order": {"agree": 3, "disagree": 0}, "mean_difference": 0.167, "mean_absolute_difference_as_percent_of_the_mean_size": 1.7, "mean_absolute_difference_in_changes_between_members_as_percent_of_their_mean_size": 4.6}, "HSE06 against r²SCAN": {"on_each_member's_sign": {"agree": 3, "disagree": 0}, "on_each_pair's_order": {"agree": 3, "disagree": 0}, "mean_difference": 0.4, "mean_absolute_difference_as_percent_of_the_mean_size": 2.9, "mean_absolute_difference_in_changes_between_members_as_percent_of_their_mean_size": 4.6}}}]}